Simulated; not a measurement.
{"film": "amorphous In–Ga–Zn oxide (In:Ga:Zn = 1:4:1)", "defect": "one added H", "series": "Added H atoms in amorphous In–Ga–Zn oxide (In:Ga:Zn = 1:4:1), from site to site", "method": "Plane-wave PAW DFT in our DFT code, at the one k-point (¼, ¼, ¼) and at the film's own fixed lattice. r²SCAN found the structures, with the middle of a smooth cutoff at 330 eV in the searches and then at 540 eV. HSE06, DD-PBE0 and HISS are single points at those structures, at 510 eV. DD-PBE0 has 1/ε∞ = 0.294 of exact exchange, by the film's calculated ε∞, and HISS is a double range-separated hybrid. An even number of electrons was relaxed without spin, and then tested for a lower magnetic state in r²SCAN, but in the hybrids only at saddles with a narrow gap. \"HSE06, relaxed\" is no single point, but has each structure converged again in HSE06. At each charge DFT relaxed starting structures about the site, and for a full shell that stayed there a learned potential proposed more. The lowest form at the site was taken, which needn't be the lowest in the cell. Where hops were searched, it then settled, step by step, into any lower minimum that it reaches with its electrons kept, either over less than 0.2 eV or, if that minimum is no hop away, by a way no higher than its lowest hop. Values are for the settled form unless they say otherwise. H was searched throughout one sphere, of radius 3.5 Å about an O, so its forms lie at different places. At +1 it's a hydroxyl. At −1 it was searched as H⁻ on metal, and separately as a hydroxyl beside two electrons that metals trap within 4.2 Å of the H, and a level takes the lower of those in each method unless it says otherwise. That second search mostly began by drawing two metals together as the O between them made way. It had no learned potential, hops or settling, so how fast its form arises is unknown, and charge 0 wasn't started from it. A hop moves an O or H by over 1.5 Å to another site, or changes what an H is bonded to. It keeps any trapped electrons at every minimum and saddle on its way, and in r²SCAN has a barrier back of at least 0.15 eV. Its barrier is r²SCAN's highest saddle over the start, with no zero-point energy or correction for images. Where it has several, those within 0.1 eV of that one were tested too, and some lower ones, as where its prefactor is large. Its rate adds the waiting time over any of them that lengthens the wait by a quarter or more in some method. An untested one may still be the slowest. A rate is along that one way, and counts no time in any minimum but the start. A hop's end may fall further. A single hop may be undone, so these aren't the activation energies of diffusion. Climbing-image nudged elastic bands (NEBs) ran towards the likeliest neighbouring minima. A saddle was sought at each hump, and any that converged was relaxed down both sides, until saddles, or NEBs with no hump, joined the two ends, or a few rounds had run. The lowest hops found are given, with each sort of end in turn. Rates are from harmonic transition-state theory with quantum modes and no thermal expansion, times Skodje and Truhlar's tunnelling factor for a parabolic barrier. A prefactor is one saddle's rate divided by exp(−barrier/kT), so it includes the zero-point energy, which the barrier leaves out. Every method's rate has r²SCAN's prefactor, in which any other mode within 15 cm⁻¹ of zero counts as 15. The modes are the whole cell's, at the lower cutoff. Structures and charges are r²SCAN's. In, Ga and Zn count as bonded to O within 2.65, 2.35 and 2.5 Å, and to H within 2.45, 2.2 and 2.25. A bond to O is broken or made if it passes that by 0.15 Å on both sides. Coordinates are in Å from the O, the vacant site, the H or the middle of two H.", "film's_making": "The film is modelled by 8 cubic, periodic and stoichiometric cells of 174 atoms, with no surface and no hydrogen of their own. A learned potential cooled each from a melt, at 10 K/ps from 1,900 to 700 K, at no pressure. r²SCAN relaxed the cells to zero pressure, though a cube keeps a shear stress of about 1 GPa, and aged them: it put a vacancy (neutral, and +2) or a proton at each O, or a hydride beside each metal atom, relaxed, undid that and relaxed again, and kept any form that was over 0.04 eV lower with no O–O or metal–metal bond. A wider search can still find lower ones. A sputtered or ALD film isn't made so, and its structure may differ.", "known_errors": "At 34 sites r²SCAN's search was repeated with twice the effort and another seed. Of their 50 lowest barriers, 37 stayed within 0.05 eV. The rest moved by a median of 24%, and three several-fold, mostly as the defect began in another form. At the full cutoff and with opposite finite differences, 12 hops' r²SCAN prefactors moved by 0.08 of a decade (root mean square; 20%), but the harmonic approximation itself wasn't tested. Converged again in cells eight times as large, in r²SCAN at the lower cutoff, 61 barriers moved by 0.10 eV (root mean square; 12% of their mean), and most where the defect rearranges the film widely. Nine more had saddles whose filled level lay over r²SCAN's conduction edge or within 0.3 eV of it, and at least four of those ionised. Even with their electrons kept at the defect, the nine fell by 25% on average (17% in HSE06 at those structures), and two by over 75%. At the same structures, 31 r²SCAN barriers differed in VASP by 0.05 eV (root mean square; 6%). Against the RPA at the same structures, 36 barriers of defects with H were on average 12% lower in r²SCAN, and 7 to 8% in HSE06 and DD-PBE0, while HISS's scattered by 12%. For 24 of bare vacancies, the root mean square difference was 5% in HSE06 and DD-PBE0, 10% in r²SCAN and 14% in HISS. ", "lab_check": "We found no measurement of single hops in a film, or of H⁻'s, so only H⁺'s long-range diffusion was tested. For H⁺ in crystalline In₂O₃, HSE06's diffusivity at 450 °C was 6 times the measured one, within our bar of 30 times, but its activation energy was 44% (0.21 eV) too high, which misses our bar of 25%. In amorphous InGaZnO₄, HSE06's diffusivity (a geometric mean of eight cells) was off from four measured ones by a factor of 12 (from the logarithms' root mean square), within the bar of 30, being about 12 times too low at 100 °C and 19 times too high at 400. Its activation energy was 54% (0.44 eV) over the slope through those four, which misses the bar of 25%, and the other methods' were 46 to 68% over. The search was widened after the first comparison, in which HSE06 had a factor of 14 and 61%. The four are from one study, by way of a later paper's figure, of films rich in H whose ratio we took to be 1:1:1, and don't lie on one line: deuterium's slope up to 200 °C is 0.89 eV, and H's from 300 °C is 1.29. In crystalline ZnO, where we set no bar as measured slopes disagree, HSE06's diffusivity at 300 °C was about 85 times two measured ones, which traps may lower. Models of films' anneals and transistors' drift that were built on like calculations have missed their tests against measurements.", "cell": {"atoms": "In12 Ga48 Zn12 O102", "side_Å": 12.91, "film's_density_g/cm³": 5.53}, "site": "cell 1, site 78, an O that was chosen at random, apart from its cell's others", "charges": [{"charge": "+1", "start": {"hydrogen_is": "a hydroxyl", "hydrogen": [{"nearest_O_Å": 0.97, "next_O_Å": 2.44, "between_those_O_Å": 3.19, "nearest_O's_metals": "Ga at 1.94 Å (4 O), Zn at 2.04 Å (4 O)", "Bader_charge_e": 0.6}]}, "search": "17 relaxations at neighbouring places, 40 NEBs and 48 saddles", "hops": [{"hop": "the proton moves to another O", "saddles_on_the_way": 2, "H_moves_Å": [2.11], "film's_change": {"furthest_move": "Zn by 0.99 Å", "move_over_0.5_Å": "1 Zn and 1 O", "bonds_broken": "1 Zn–O", "bonds_made": "2 In–O, 1 Ga–O and 1 Zn–O"}, "saddle": {"its_unstable_mode_moves_most": "H", "hydrogen": [{"nearest_O_Å": 1.117, "next_O_Å": 1.41, "between_those_O_Å": 2.52, "nearest_O's_metals": "Ga at 1.89 Å (4 O), Ga at 2.03 Å (5 O), Ga at 2.24 Å (5 O)", "Bader_charge_e": 0.63}], "atoms_within_3.5_Å_of_the_moving_H_xyz": "H 0.00 0.00 0.00; O 0.90 0.56 0.35; O -1.08 -0.66 -0.61; Zn -0.41 -2.43 -0.55; Ga -1.11 0.02 -2.33; Ga 2.26 -0.40 1.24; Ga 1.57 1.37 -1.63; Ga 0.40 2.46 0.90; O 0.72 0.08 -2.64; O -1.35 -0.76 2.43; O 0.39 2.70 -0.96; O -1.26 2.13 1.60; O 2.35 -1.86 0.09; O -0.04 -3.07 1.30; O 1.54 -0.90 2.94; Ga -0.01 -1.97 2.83", "imaginary_wavenumber_cm⁻¹": 311}, "end": {"hydrogen_is": "a hydroxyl", "hydrogen": [{"nearest_O_Å": 0.969, "next_O_Å": 2.56, "between_those_O_Å": 2.83, "nearest_O's_metals": "Ga at 1.90 Å (4 O), Ga at 2.17 Å (5 O), Ga at 2.26 Å (5 O)", "Bader_charge_e": 0.59}]}, "end_over_the_start_eV": {"r²SCAN": 0.23, "HSE06": 0.26, "DD-PBE0": 0.25, "HISS": 0.24, "HSE06, relaxed": 0.27}, "barrier_eV": {"r²SCAN": 0.74, "HSE06": 0.74, "DD-PBE0": 0.76, "HISS": 0.8, "HSE06, relaxed": 0.75}, "barrier's_range_across_methods": {"eV": 0.07, "percent_of_their_mean": 9}, "zero-point_change_eV": -0.08, "rates": {"100 °C": {"prefactor_THz": 31.0, "log10_of_the_rate_per_second": {"r²SCAN": 3.6, "HSE06": 3.5, "DD-PBE0": 3.2, "HISS": 2.7, "HSE06, relaxed": 3.3}, "range_in_decades": 0.9, "H's_rate_over_D's": 2.5}, "250 °C": {"prefactor_THz": 14.0, "log10_of_the_rate_per_second": {"r²SCAN": 6.0, "HSE06": 6.0, "DD-PBE0": 5.8, "HISS": 5.4, "HSE06, relaxed": 5.9}, "range_in_decades": 0.6, "H's_rate_over_D's": 2.0}, "400 °C": {"prefactor_THz": 8.6, "log10_of_the_rate_per_second": {"r²SCAN": 7.4, "HSE06": 7.4, "DD-PBE0": 7.2, "HISS": 6.9, "HSE06, relaxed": 7.3}, "range_in_decades": 0.5, "H's_rate_over_D's": 1.7}}}, {"hop": "the proton moves to another O", "saddles_on_the_way": 3, "H_moves_Å": [3.37], "film's_change": {"furthest_move": "Zn by 1.48 Å", "move_over_0.5_Å": "1 Zn", "bonds_broken": "2 Zn–O", "bonds_made": "2 In–O, 1 Ga–O and 2 Zn–O"}, "saddle": {"its_unstable_mode_moves_most": "H", "hydrogen": [{"nearest_O_Å": 1.25, "next_O_Å": 1.26, "between_those_O_Å": 2.49, "nearest_O's_metals": "Ga at 1.90 Å (4 O), Zn at 2.05 Å (4 O), In at 2.19 Å (6 O)", "Bader_charge_e": 0.61}], "atoms_within_3.5_Å_of_the_moving_H_xyz": "H 0.00 0.00 0.00; O 0.90 -0.56 -0.67; O -0.94 0.72 0.44; Zn -0.70 -0.89 -1.91; Ga -0.73 2.10 -0.90; Zn -0.12 1.08 2.13; O -1.34 -1.96 -0.39; O 1.09 2.25 -0.86; O -1.19 1.00 -2.29; In 2.67 0.74 -0.70; Ga 1.84 -2.20 -0.52; In -2.89 -0.79 0.36; O 0.42 -0.67 2.99; O 2.86 0.37 1.72; Ga 0.43 -2.41 2.45", "imaginary_wavenumber_cm⁻¹": 1121}, "end": {"hydrogen_is": "a hydroxyl", "hydrogen": [{"nearest_O_Å": 0.973, "next_O_Å": 2.06, "between_those_O_Å": 2.58, "nearest_O's_metals": "Ga at 1.94 Å (4 O), Zn at 2.15 Å (4 O), In at 2.23 Å (6 O)", "Bader_charge_e": 0.6}]}, "end_over_the_start_eV": {"r²SCAN": 0.25, "HSE06": 0.27, "DD-PBE0": 0.27, "HISS": 0.25, "HSE06, relaxed": 0.28}, "barrier_eV": {"r²SCAN": 0.8, "HSE06": 0.86, "DD-PBE0": 0.88, "HISS": 0.92, "HSE06, relaxed": 0.86}, "barrier's_range_across_methods": {"eV": 0.12, "percent_of_their_mean": 13}, "zero-point_change_eV": -0.11, "rates": {"100 °C": {"prefactor_THz": 240.0, "log10_of_the_rate_per_second": {"r²SCAN": 3.5, "HSE06": 2.8, "DD-PBE0": 2.5, "HISS": 2.0, "HSE06, relaxed": 2.8}, "range_in_decades": 1.6, "H's_rate_over_D's": 5.6}, "250 °C": {"prefactor_THz": 62.0, "log10_of_the_rate_per_second": {"r²SCAN": 6.1, "HSE06": 5.5, "DD-PBE0": 5.3, "HISS": 4.9, "HSE06, relaxed": 5.5}, "range_in_decades": 1.1, "H's_rate_over_D's": 3.3}, "400 °C": {"prefactor_THz": 31.0, "log10_of_the_rate_per_second": {"r²SCAN": 7.5, "HSE06": 7.1, "DD-PBE0": 6.9, "HISS": 6.6, "HSE06, relaxed": 7.1}, "range_in_decades": 0.9, "H's_rate_over_D's": 2.6}}}, {"hop": "the proton moves to another O", "saddles_on_the_way": 2, "H_moves_Å": [1.58], "film's_change": {"furthest_move": "Zn by 0.89 Å", "move_over_0.5_Å": "1 Zn", "bonds_broken": "1 Zn–O", "bonds_made": "2 In–O, 1 Ga–O and 1 Zn–O"}, "saddle": {"its_unstable_mode_moves_most": "H", "hydrogen": [{"nearest_O_Å": 1.151, "next_O_Å": 1.41, "between_those_O_Å": 2.54, "nearest_O's_metals": "Ga at 1.95 Å (4 O), Ga at 1.95 Å (4 O), In at 2.46 Å (6 O)", "Bader_charge_e": 0.63}], "atoms_within_3.5_Å_of_the_moving_H_xyz": "H 0.00 0.00 0.00; O 0.02 -0.02 1.15; O -0.17 -0.30 -1.37; Zn 1.07 -1.76 -1.39; Ga 1.39 -1.20 1.90; Ga -0.33 1.68 2.04; In -2.28 -0.87 1.12; O 1.47 -2.35 0.45; O -2.80 0.71 -0.08; O 2.59 1.38 -0.40; O 0.22 2.86 0.79; O -1.65 -2.54 0.10; Ga 0.23 0.67 -2.95", "imaginary_wavenumber_cm⁻¹": 704}, "end": {"hydrogen_is": "a hydroxyl", "hydrogen": [{"nearest_O_Å": 0.976, "next_O_Å": 2.56, "between_those_O_Å": 3.25, "nearest_O's_metals": "Ga at 1.94 Å (4 O), Ga at 2.11 Å (5 O)", "Bader_charge_e": 0.6}]}, "end_over_the_start_eV": {"r²SCAN": 0.52, "HSE06": 0.56, "DD-PBE0": 0.56, "HISS": 0.59, "HSE06, relaxed": 0.56}, "barrier_eV": {"r²SCAN": 0.9, "HSE06": 0.97, "DD-PBE0": 1.0, "HISS": 1.07, "HSE06, relaxed": 0.97}, "barrier's_range_across_methods": {"eV": 0.18, "percent_of_their_mean": 18}, "zero-point_change_eV": -0.12, "rates": {"100 °C": {"prefactor_THz": 120.0, "log10_of_the_rate_per_second": {"r²SCAN": 2.0, "HSE06": 1.0, "DD-PBE0": 0.6, "HISS": -0.4, "HSE06, relaxed": 1.0}, "range_in_decades": 2.4, "H's_rate_over_D's": 3.9}, "250 °C": {"prefactor_THz": 36.0, "log10_of_the_rate_per_second": {"r²SCAN": 4.9, "HSE06": 4.3, "DD-PBE0": 3.9, "HISS": 3.2, "HSE06, relaxed": 4.3}, "range_in_decades": 1.7, "H's_rate_over_D's": 2.7}, "400 °C": {"prefactor_THz": 19.0, "log10_of_the_rate_per_second": {"r²SCAN": 6.6, "HSE06": 6.1, "DD-PBE0": 5.8, "HISS": 5.3, "HSE06, relaxed": 6.1}, "range_in_decades": 1.3, "H's_rate_over_D's": 2.2}}}]}, {"charge": "−1", "start": {"hydrogen_is": "H on metal", "hydrogen": [{"nearest_O_Å": 2.514, "its_metals": "Ga at 1.56 Å (4 O)", "Bader_charge_e": -0.44}]}, "search": "43 relaxations at neighbouring places, 18 NEBs and 22 saddles", "ionising": "It can give electrons to the conduction band, as it becomes a hydroxyl. In r²SCAN the lowest such way found has its top 1.45 eV over the start. That is only an upper bound, and has no rate, since the band lies well over its true edge at this k-point.", "hops": [{"hop": "H moves among the metals", "saddles_on_the_way": 1, "H_moves_Å": [3.15], "film's_change": {"furthest_move": "O by 0.50 Å", "bonds_made": "1 Ga–O"}, "saddle": {"its_unstable_mode_moves_most": "H", "hydrogen": [{"nearest_O_Å": 2.383, "its_metals": "Zn at 1.88 Å (4 O), In at 1.94 Å (4 O)", "Bader_charge_e": -0.47}], "atoms_within_3.5_Å_of_the_moving_H_xyz": "H 0.00 0.00 0.00; Zn -1.75 -0.65 0.21; In 0.37 1.36 1.33; O -1.76 1.34 0.88; O 1.82 -0.62 -1.48; O -0.88 -2.26 -0.39; Ga 0.89 1.25 -1.97; O 1.39 2.17 -0.39; Ga 0.76 -2.25 -1.21; O 2.16 0.20 1.64; Ga 2.96 -0.27 0.07; O -2.72 0.00 -1.39; In -2.33 2.09 -1.00; O -0.67 2.42 -2.13", "imaginary_wavenumber_cm⁻¹": 307}, "end": {"hydrogen_is": "H on metal", "hydrogen": [{"nearest_O_Å": 2.465, "its_metals": "Zn at 1.82 Å (4 O), In at 1.88 Å (5 O)", "Bader_charge_e": -0.42}]}, "end_over_the_start_eV": {"r²SCAN": 0.68, "HSE06": 0.79, "DD-PBE0": 0.85, "HISS": 1.01, "HSE06, relaxed": 0.78}, "barrier_eV": {"r²SCAN": 1.07, "HSE06": 1.14, "DD-PBE0": 1.19, "HISS": 1.38, "HSE06, relaxed": 1.14}, "barrier's_range_across_methods": {"eV": 0.3, "percent_of_their_mean": 26}, "zero-point_change_eV": -0.08, "rates": {"100 °C": {"prefactor_THz": 43.0, "log10_of_the_rate_per_second": {"r²SCAN": -0.8, "HSE06": -1.8, "DD-PBE0": -2.5, "HISS": -4.9, "HSE06, relaxed": -1.8}, "range_in_decades": 4.1, "H's_rate_over_D's": 1.7}, "250 °C": {"prefactor_THz": 26.0, "log10_of_the_rate_per_second": {"r²SCAN": 3.1, "HSE06": 2.4, "DD-PBE0": 1.9, "HISS": 0.2, "HSE06, relaxed": 2.4}, "range_in_decades": 2.9, "H's_rate_over_D's": 1.5}, "400 °C": {"prefactor_THz": 20.0, "log10_of_the_rate_per_second": {"r²SCAN": 5.3, "HSE06": 4.8, "DD-PBE0": 4.4, "HISS": 3.0, "HSE06, relaxed": 4.7}, "range_in_decades": 2.3, "H's_rate_over_D's": 1.4}}}, {"hop": "H moves among the metals", "saddles_on_the_way": 2, "H_moves_Å": [2.85], "film's_change": {"furthest_move": "O by 1.89 Å", "move_over_0.5_Å": "1 O", "bonds_broken": "1 Ga–O and 1 Zn–O", "bonds_made": "1 Ga–O"}, "saddle": {"its_unstable_mode_moves_most": "O", "hydrogen": [{"nearest_O_Å": 2.36, "its_metals": "Ga at 1.64 Å (4 O), Ga at 2.19 Å (4 O)", "Bader_charge_e": -0.47}], "moving_O's_metals": "Zn at 1.94 Å (4 O), Ga at 1.96 Å (4 O), In at 2.08 Å (5 O)", "atoms_within_3.5_Å_of_the_moving_O_xyz": "O 0.00 0.00 0.00; Zn -0.06 -0.92 1.71; Ga -1.03 -1.14 -1.21; In -0.40 1.93 0.67; H -0.52 -2.30 -0.16; O 0.28 0.92 2.55; O -0.82 0.07 -2.65; Ga 2.56 1.06 -0.31; O 1.23 2.48 -0.40; O -2.85 -0.95 -0.78; O -1.97 2.27 -0.86; O 1.16 -2.36 1.77; O 2.22 0.79 -2.20; Zn -3.05 -0.74 1.13; O -1.85 -0.84 2.68; Ga 0.86 0.23 -3.30", "imaginary_wavenumber_cm⁻¹": 112}, "end": {"hydrogen_is": "H on metal", "hydrogen": [{"nearest_O_Å": 2.414, "its_metals": "Ga at 1.58 Å (3 O), Zn at 1.84 Å (4 O)", "Bader_charge_e": -0.43}]}, "end_over_the_start_eV": {"r²SCAN": 1.26, "HSE06": 1.31, "DD-PBE0": 1.36, "HISS": 1.45, "HSE06, relaxed": 1.31}, "barrier_eV": {"r²SCAN": 1.75, "HSE06": 1.83, "DD-PBE0": 1.9, "HISS": 2.1, "HSE06, relaxed": 1.83}, "barrier's_range_across_methods": {"eV": 0.35, "percent_of_their_mean": 18}, "zero-point_change_eV": -0.07, "rates": {"100 °C": {"prefactor_THz": 120.0, "log10_of_the_rate_per_second": {"r²SCAN": -9.5, "HSE06": -10.6, "DD-PBE0": -11.6, "HISS": -14.2, "HSE06, relaxed": -10.6}, "range_in_decades": 4.7, "H's_rate_over_D's": 1.1}, "250 °C": {"prefactor_THz": 92.0, "log10_of_the_rate_per_second": {"r²SCAN": -2.9, "HSE06": -3.6, "DD-PBE0": -4.4, "HISS": -6.2, "HSE06, relaxed": -3.7}, "range_in_decades": 3.3, "H's_rate_over_D's": 1.1}, "400 °C": {"prefactor_THz": 79.0, "log10_of_the_rate_per_second": {"r²SCAN": 0.8, "HSE06": 0.2, "DD-PBE0": -0.4, "HISS": -1.8, "HSE06, relaxed": 0.2}, "range_in_decades": 2.6, "H's_rate_over_D's": 1.1}}}]}], "note_on_the_runs": "A run of rough relaxations has up to four, with the time of all and the steps of the longest.", "run_times": ["rough r²SCAN relaxations of a search, in our DFT code, 17 runs (175 atoms): 205 to 1,088 s each on 4 vCPUs (AMD EPYC, Intel Xeon).", "rough r²SCAN bands, with their saddles and descents, in our DFT code, 58 runs (175 atoms): 218 to 15,316 s each on 4 vCPUs (AMD EPYC, Intel Xeon).", "r²SCAN saddle search and single point, in our DFT code, 6 runs (175 atoms): 209 to 859 s each on 8 vCPUs (AMD EPYC, Intel Xeon).", "single points in HSE06, DD-PBE0, HISS, with the search for lower states, in our DFT code, 10 runs (175 atoms): 40 to 68 s each on one H100.", "HSE06 saddle search and single point, in our DFT code, 5 runs (175 atoms): 30 to 46 s each on one H100.", "r²SCAN relaxation and single point, in our DFT code, 5 runs (175 atoms): 164 to 284 s each on 8 vCPUs (AMD EPYC).", "HSE06 relaxation and single point, in our DFT code, 5 runs (175 atoms): 26 to 36 s each on one H100.", "the whole cell's rough r²SCAN force constants, by finite differences, in our DFT code, 7 runs (175 atoms): 197 to 325 s each on one H100."]}